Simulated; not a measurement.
{"formula": "Ba3ZnNb2O9", "space_group": "P-3m1", "property": "point defect", "of": {"defect": "F on O's site", "site": ["O", "6i", 0.1722, 0.8278, 0.6757]}, "method": {"name": "HSE06 supercell at one k-point, with the atoms held where r²SCAN left them after a search in PBEsol, and corrected for its size", "program": "VASP 6.6.1, with our DFT code for the band gap and the permittivities, and pydefect 0.10.1 for the correction"}, "notes": ["Charges from +1 to −1 were calculated, in a supercell of 90 atoms whose images lie 10.0 Å apart. There, at one mean-value k-point, away from Γ, VASP relaxed eleven defect structures with PBEsol, and then, with r²SCAN, the best at each charge that the defect held. A relaxation stops, often at its first step in the second functional, once it is predicted to gain under 4 meV more in the first or 8 meV in the second, and that gain is counted. One that runs out of steps may have up to 50 meV left. The size correction (after Kumagai and Oba) uses a static permittivity of 36 to 60 by axis. Of two sites it is on the one that is lowest at a charge of +1, by 0.25 eV in PBEsol. Its other charges were started only there, and on another site its levels may differ.", "Only the nearest neighbours are listed, so longer bonds may be left out.", "In such a compound of Nb, HSE06's gap may be too wide as well as too narrow, and the levels' depths err with it.", "The remaining notes are on the crystal's structure and ground state.", "In a wide-gap oxide of Ti, V, Nb, Ta, Mo or W, the gap in r²SCAN is typically 0 to 15% below the measured edge of absorption, by our tests."], "caution": "Some of these results are doubtful; see the notes after them.", "values": {"host_band_gap_eV": 4.35, "stable_charges": [1, 0], "further_charges_may_be_stable": true, "transition_levels": [{"charges": "+1/0", "above_valence_band_eV": 4.04, "below_conduction_band_eV": 0.31}]}, "structure": {"cell": {"a": 5.789, "c": 7.11}, "sites": [["Ba", "1a", 0, 0, 0], ["Ba", "2d", "1/3", "2/3", 0.3352], ["Zn", "1b", 0, 0, 0.5], ["Nb", "2d", "1/3", "2/3", 0.8227], ["O", "3e", 0.5, 0, 0], ["O", "6i", 0.1722, 0.8278, 0.6757]], "relaxed_in": "r²SCAN", "starting_structure": "a calculated one from the Materials Project"}, "ground_state": {"method": "r²SCAN", "program": "our DFT code", "energy_above_hull_meV_per_atom": 0, "magnetic_order": "none"}, "notes_on_the_results": {"notes": ["VASP then ran HSE06 on two of the defect's structures and on the perfect cell, with the atoms held. Those are the states that were stable in r²SCAN or might become so, and the hybrid hasn't tested any other charge. The valence-band top is the perfect cell's highest level, moved by r²SCAN's step from its k-point to the true top, and the gap of 4.4 eV is HSE06's by our DFT code.", "As the Fermi level rises through the gap, the defect's charge goes from +1 to 0. (+1/0) lies 4.04 eV above the valence-band top and 0.31 eV below the conduction-band bottom. No negative state was found to be stable in the gap (but no starting structure put a second electron into the first one's distortion).", "Counting from the valence-band top, the study from r²SCAN's energies, in the same gap, has (+1/0) at 3.92 eV. That study's energy at a charge of 0 isn't plain r²SCAN's, whose self-interaction tends to spread a carrier. The trapped electron's energy is taken from its orbital, as calculated in the same structure without that carrier.", "At a charge of +1, it has 1 Nb at 2.18 Å, 1 Zn at 2.22 Å and 4 Ba at 2.88 to 2.92 Å, where O had 1 Nb at 1.92 Å, 1 Zn at 2.13 Å and 4 Ba at 2.88 to 2.91 Å. At a charge of 0, with one unpaired electron and 73% of the atoms' spin on one Nb, it has 1 Zn at 2.16 Å, 1 Nb at 2.20 Å and 4 Ba at 2.87 to 2.93 Å, where O had 1 Nb at 1.92 Å, 1 Zn at 2.13 Å and 4 Ba at 2.88 to 2.91 Å.", "With self-interaction taken out, the study in r²SCAN traps an electron 0.43 eV from the conduction-band bottom, at a charge of 0. Methods can differ by half an eV or more on such a carrier, even on one structure.", "At a charge of −1 the extra electrons spread widely from each of the search's usual starting structures that settled in PBEsol, whose conduction band lies too low. So four distorted starting structures were relaxed again at a k-point where that band lies 0.12 eV higher. None gave a settled structure with those electrons localised in the gap. A DX centre isn't ruled out."], "on_the_method": {"known_error": "Twenty donors' levels were 0.13 eV from measured ones on average, but the eight deeper than 0.1 eV were 0.3 off and the worst 1.2."}}, "run_times": {"this_property": ["Our DFT code, r²SCAN single point (15 atoms, 4×4×4 k-mesh): 7 s on 4 vCPUs (AMD EPYC).", "Our DFT code, HSE06 single point with band energies (15 atoms, 36 k-points, bands at 2 k-points): 39 s on 16 vCPUs (AMD EPYC).", "Our DFT code, r²SCAN single point with band energies (15 atoms, 100 k-points, bands at 4 k-points): 12 s on 4 vCPUs (AMD EPYC).", "Our DFT code, r²SCAN DFPT Γ-point phonons, permittivity and Born charges with their ground state (15 atoms, 4×4×4 k-mesh, further k-points of its own for the field's response): 24 s on 16 vCPUs (AMD EPYC).", "pydefect, finite-size charge corrections, 14 runs: 2 to 4 s each on 4 vCPUs, summing to 37 s.", "Its runs, timed or not, include those on the perfect crystal, and the semilocal search for the defect's structures."]}}